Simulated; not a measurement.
{"formula": "Ca5ZnO6", "space_group": "C2/m", "property": "point defect", "of": {"defect": "Ca vacancy", "site": ["Ca", "2a", 0, 0, 0]}, "method": {"name": "HSE06 supercell at one k-point, with the atoms held where r²SCAN left them after a search in PBEsol, and corrected for its size", "program": "VASP 6.6.1, with our DFT code for the band gap and the permittivities, and pydefect 0.10.1 for the correction", "known_error": "This sort of defect wasn't checked systematically, but donors' levels deeper than 0.1 eV were 0.3 eV from measured ones on average, and anion vacancies' 0.5 eV; it binds localised holes less deeply than our study in r²SCAN, by up to 2 eV in the widest gaps."}, "notes": ["At a charge of 0 or above, the vacancy's holes can bond the anions around it in many ways. So further starting structures brought those anions together, or moved one towards the empty site. The most promising new structures, if any, were also relaxed in r²SCAN, and count where it finds them clearly lower. A still lower one isn't ruled out.", "Only the nearest neighbours are listed, so longer bonds may be left out.", "The remaining notes are on the crystal's structure and ground state.", "The gap in r²SCAN is typically 20 to 30% too narrow, by our tests."], "caution": "Some of these results are doubtful; see the notes after them.", "structure": {"cell": {"a": 5.769, "b": 10.009, "c": 5.758, "beta": 109.37}, "sites": [["Ca", "2a", 0, 0, 0], ["Ca", "4g", 0, 0.3361, 0], ["Ca", "4h", 0, 0.1672, 0.5], ["Zn", "2d", 0, 0.5, 0.5], ["O", "4i", 0.2589, 0, 0.7417], ["O", "8j", 0.2444, 0.3381, 0.7465]], "relaxed_in": "r²SCAN", "starting_structure": "a calculated one from the Alexandria database"}, "values": {"host_band_gap_eV": 5.14, "stable_charges": null, "transition_levels": [{"charges": "+2/-2", "above_valence_band_eV": null, "below_conduction_band_eV": null}]}, "ground_state": {"method": "r²SCAN", "program": "our DFT code", "energy_above_hull_meV_per_atom": 58, "magnetic_order": "none"}, "notes_on_the_results": {"notes": ["Charges from +2 to −2 were calculated, in a supercell of 72 atoms whose images lie 10.0 Å apart. There, at one mean-value k-point, away from Γ, VASP relaxed 36 defect structures with PBEsol, and then, with r²SCAN, the best at each charge that the defect held. A relaxation stops, often at its first step in the second functional, once it is predicted to gain under 4 meV more in the first or 8 meV in the second, and that gain is counted. One that runs out of steps may have up to 50 meV left. The size correction (after Kumagai and Oba) uses a static permittivity of 27 to 72 by axis. Of three sites it is on the one that is lowest at a charge of −2, by 0.05 and 0.49 eV in PBEsol. Its other charges were started only there, and on another site its levels may differ.", "VASP then ran HSE06 on five of the defect's structures and on the perfect cell, with the atoms held. Those are the states that were stable in r²SCAN or might become so, and the hybrid hasn't tested any other charge. The valence-band top is the perfect cell's highest level, moved by r²SCAN's step from its k-point to the true top, and the gap of 5.1 eV is HSE06's by our DFT code.", "As the Fermi level rises through the gap, the defect's charge seems to go from +2 to −2. (+2/−2) isn't settled: at a charge of −1, the study in r²SCAN, with self-interaction taken out, traps its hole, and the hybrid binds it less than that study does, and by under 0.6 eV if at all, on a structure from that study. Whatever that state's energy, the charges 0 and −2 cross 0.80 eV above the valence-band top and 4.35 eV below the conduction-band bottom. The charge of +2 may not be stable at all, since the state at a charge of −1 may lie lower.", "Counting from the valence-band top, the study from r²SCAN's energies, in the same gap, has (+2/−1) unsettled at 0.65 eV; (−1/−2) at 1.12 eV. That study's energy at a charge of −1 isn't plain r²SCAN's, whose self-interaction tends to spread a carrier. The trapped hole's energy is taken from its orbital, as calculated in the same structure without that carrier.", "At a charge of −2, its 6 nearest O (at first 2.35 to 2.43 Å away) move by 0.1 to 0.3 Å outwards. At a charge of +2, one O atom nearby moves 2.3 Å, into the empty site, and then has 2 O at 1.48 Å.", "At a charge of +1, HSE06 leaves a force of 2.2 eV/Å, net of any in the perfect cell, on an atom of a localised state that misses being stable by 0.45 eV, so that state might gain up to some tenths of an eV by relaxing. With self-interaction taken out, the study in r²SCAN traps a hole 1.12 eV from the valence-band top, at a charge of −1. Methods can differ by half an eV or more on such a carrier, even on one structure.", "These further numbers aren't settled. A state at a charge of −1 isn't counted, since a carrier is bound less than in r²SCAN with its self-interaction taken out. If it is counted, then by HSE06's own states, at +2, +1, 0, −1 and −2, the metastable (−1/−2) lies 0.56 eV above the valence-band top, and (+2/−2) lies 0.86 eV above the valence-band top.", "The study in r²SCAN has these doubts, which the hybrid hasn't tested. With the Fermi level at the conduction-band bottom, Zn on Ca's site and a distant vacancy of Zn together cost 0.8 eV less, so there this vacancy may turn into such a pair.", "HSE06 often makes so wide a gap too narrow, by a few tenths of an eV or, in the widest, by over 2 eV, so levels may lie further from one edge or both than is given, and one just inside the true gap may be missed."]}, "run_times": {"this_property": ["Our DFT code, r²SCAN single point (12 atoms, 4×4×4 k-mesh): 4 s on 4 vCPUs (AMD EPYC 9R45).", "Our DFT code, HSE06 single point with band energies (12 atoms, 36 k-points, bands at 4 k-points): 48 s on 16 vCPUs (AMD EPYC).", "Our DFT code, r²SCAN single point with band energies (12 atoms, 5×5×5 k-mesh, bands at 4 k-points): 12 s on 4 vCPUs (AMD EPYC).", "Our DFT code, r²SCAN DFPT Γ-point phonons, permittivity and Born charges with their ground state (12 atoms, 4×4×4 k-mesh, further k-points of its own for the field's response): 31 s on 16 vCPUs (AMD EPYC).", "pydefect, finite-size charge corrections, 42 runs: 2 to 6 s each on 4 vCPUs, summing to 1.9 min.", "Its runs, timed or not, include those on the perfect crystal, and the semilocal search for the defect's structures."]}}